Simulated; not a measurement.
{"formula": "Na2Pb3PuSe6", "space_group": "C2/m", "property": "Bader charges", "method": {"name": "r²SCAN+rVV10, with Bader's analysis of the density", "program": "our DFT code", "known_error": "In our tests on over 100 crystals, our DFT code's and VASP's mean charges of an element differed by 0.01 e in the median, and by about 0.3 e at most, in perchlorates, where our DFT code's match a calculation with all the electrons."}, "notes": ["A Bader charge is not an oxidation state: in a salt it's usually smaller, and in an alloy it also counts how the atoms share the space.", "Our own script averages the atoms' charges, and gives any maximum of the density on a bond between two like atoms of a non-metal or metalloid to those atoms.", "The values leave out spin–orbit coupling.", "The remaining notes are on the crystal's structure and ground state.", "A partly filled 5f shell has several states in r²SCAN, and a calculation can end in one that is up to 0.1 eV per atom above the lowest, with another gap and another ranking of the magnetic orders.", "r²SCAN puts the filled 5f levels of plutonium too high and the empty ones too low, so the real gap may be much wider than r²SCAN's. The ground state leaves out spin–orbit coupling, which may narrow or close its gap.", "r²SCAN+rVV10 can choose the wrong magnetic order, or give one to a crystal that really has none."], "caution": "The crystal's structure or ground state is in some doubt; see the notes after the results.", "structure": {"cell": {"a": 7.385, "b": 12.647, "c": 7.392, "beta": 108.83}, "sites": [["Na", "4g", 0, 0.167, 0], ["Pb", "2c", 0, 0, 0.5], ["Pb", "4h", 0, 0.3343, 0.5], ["Pu", "2b", 0, 0.5, 0], ["Se", "4i", 0.2637, 0, 0.2442], ["Se", "8j", 0.2366, 0.3429, 0.231]], "relaxed_in": "r²SCAN+rVV10", "starting_structure": "a calculated one from the Alexandria database"}, "values": {"mean_charges_e": {"Na": 0.85, "Pb": 0.97, "Pu": 1.8, "Se": -1.07}, "mean_basin_volumes_Å3": {"Na": 9.6, "Pb": 25.5, "Pu": 20.5, "Se": 35.1}}, "ground_state": {"method": "r²SCAN+rVV10", "program": "our DFT code", "energy_above_hull_meV_per_atom": 8, "magnetic_order": "antiferromagnetic"}, "notes_on_the_results": {"notes": ["The remaining notes are on the crystal's structure and ground state.", "The ground state's moments on plutonium are the spins alone, without the orbital moments that spin–orbit coupling brings. The real moments on plutonium, and their order, may be quite different, or they may vanish."]}, "run_times": {"this_property": ["Our DFT code, r²SCAN+rVV10 single point with Bader charges (24 atoms, 75 k-points, spin-polarised): 2.2 min on 16 vCPUs (Intel Xeon)."]}}